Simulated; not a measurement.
{"formula": "RbMnHP3O10", "space_group": "C2", "property": "band gap", "method": {"name": "HSE06, without phonons or spin–orbit coupling", "program": "dft", "known_error": "In our tests on 44 magnetic insulators of 3d metals, HSE06 missed the measured gap, mostly an edge of absorption, by 0.7 eV on average, and was usually too wide."}, "notes": ["The least direct gap is taken within one spin.", "Excitations within a partly filled d shell can absorb light far below this gap.", "Coordinates of k are in the reciprocal axes of the conventional cell.", "The remaining notes are on the crystal's structure and ground state.", "r²SCAN+U can choose the wrong magnetic order, or give one to a crystal that really has none."], "caution": "The crystal's structure or ground state is in some doubt; see the notes after the results.", "structure": {"cell": {"a": 12.282, "b": 8.573, "c": 8.877, "beta": 107.04}, "sites": [["Rb", "4c", 0.2366, 0, 0.2634], ["Mn", "2a", 0, 0.3347, 0], ["Mn", "2b", 0, 0.8438, 0.5], ["H", "2a", 0, 0.7545, 0], ["H", "2b", 0, 0.2625, 0.5], ["P", "4c", 0.0303, 0.6215, 0.2291], ["P", "4c", 0.073, 0.1273, 0.7344], ["P", "4c", 0.235, 0.4368, 0.2885], ["O", "4c", 0.0071, 0.9968, 0.3459], ["O", "4c", 0.0308, 0.6808, 0.657], ["O", "4c", 0.0409, 0.492, 0.8705], ["O", "4c", 0.0495, 0.1718, 0.8862], ["O", "4c", 0.0641, 0.7478, 0.1311], ["O", "4c", 0.0751, 0.2613, 0.6228], ["O", "4c", 0.1474, 0.5488, 0.3403], ["O", "4c", 0.1703, 0.3266, 0.1647], ["O", "4c", 0.1872, 0.8713, 0.5636], ["O", "4c", 0.1998, 0.0565, 0.7935]], "relaxed_in": "r²SCAN+U (U = 1.7 eV on Mn)", "starting_structure": "a calculated one from the Materials Project"}, "values": {"band_gap_eV": 2.85, "gap_type": "indirect, but nearly direct", "valence_top_at": "Γ", "conduction_bottom_at": "zone-boundary point k = (1, 0, 0)", "least_direct_gap_eV": 2.87, "least_direct_gap_at": "Γ", "sizes_of_the_largest_moments_within_atomic_spheres_μB": {"Mn": 3.36}}, "ground_state": {"method": "r²SCAN+U", "program": "dft", "energy_above_hull_meV_per_atom": 0, "band_gap_eV": 1.22, "magnetic_order": "ferromagnetic", "kind_of_order_is_decided_in_this_method": false}, "notes_on_the_results": {"notes": ["Both edges belong to the majority spin.", "The remaining notes are on the crystal's structure and ground state.", "The magnetic order is undecided, since the lowest states are too close to rank with confidence.", "The gap depends on the order: in r²SCAN+U and on the same k-points, another state, with opposed spins and no net moment, has a gap that is 0.08 eV wider."]}, "run_times": {"this_property": ["HSE06 single point with band energies (32 atoms, 18 k-points, bands at 4 k-points, spin-polarised): 83 s on 16 vCPUs (AMD EPYC)."]}}